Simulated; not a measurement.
{"formula": "C32H22As2N4O2", "space_group": "P-1", "property": "band gap", "method": {"name": "HSE06, without phonons or spin–orbit coupling, but for the values that name the coupling", "program": "dft", "known_error": ""}, "notes": ["Coordinates of k are in the reciprocal axes of the conventional cell."], "values": {"band_gap_eV": 3.92, "gap_type": "indirect, but nearly direct", "valence_top_at": "zone-boundary point k = (0, 0, 0.5)", "conduction_bottom_at": "Γ", "least_direct_gap_eV": 3.93, "least_direct_gap_at": "zone-boundary point k = (0, 0, 0.5)", "band_gap_with_spin_orbit_eV": 3.92}, "structure": {"cell": {"a": 8.23, "b": 8.873, "c": 9.774, "alpha": 70.56, "beta": 72.34, "gamma": 73.68}, "sites": [["C", "2i", 0.0295, 0.3292, 0.1511], ["C", "2i", 0.0988, 0.2741, 0.2756], ["C", "2i", 0.1072, 0.0743, 0.1144], ["C", "2i", 0.1693, 0.1083, 0.3238], ["C", "2i", 0.1749, 0.0056, 0.2409], ["C", "2i", 0.1977, 0.1841, 0.5317], ["C", "2i", 0.2232, 0.0589, 0.4656], ["C", "2i", 0.2345, 0.1475, 0.6698], ["C", "2i", 0.2745, 0.6162, 0.1438], ["C", "2i", 0.2902, 0.5132, 0.284], ["C", "2i", 0.2884, 0.9007, 0.5414], ["C", "2i", 0.3229, 0.8768, 0.6787], ["C", "2i", 0.4038, 0.7051, 0.0593], ["C", "2i", 0.4335, 0.4964, 0.3391], ["C", "2i", 0.4348, 0.4194, 0.7481], ["C", "2i", 0.4512, 0.3136, 0.8873], ["H", "2i", 0.0336, 0.5438, 0.8847], ["H", "2i", 0.113, -0.0016, 0.0451], ["H", "2i", 0.1618, 0.6324, 0.1006], ["H", "2i", 0.2098, 0.2421, 0.7248], ["H", "2i", 0.229, 0.8759, 0.272], ["H", "2i", 0.3088, 0.7976, 0.4976], ["H", "2i", 0.3207, 0.4375, 0.7064], ["H", "2i", 0.3718, 0.7544, 0.7416], ["H", "2i", 0.3515, 0.2439, 0.9536], ["H", "2i", 0.3891, 0.7922, 0.9532], ["H", "2i", 0.442, 0.4176, 0.4496], ["As", "2i", 0.1105, 0.3947, 0.4072], ["O", "2i", 0.1005, 0.4983, 0.5714], ["N", "2i", 0.0335, 0.232, 0.0701], ["N", "2i", 0.2969, -0.0046, 0.7431]], "relaxed_in": "r²SCAN+rVV10", "starting_structure": "a measured one from the Crystallography Open Database"}, "ground_state": {"method": "r²SCAN+rVV10", "program": "dft", "energy_above_hull_meV_per_atom": 271, "band_gap_eV": 2.93, "magnetic_order": "none"}, "notes_on_the_results": {"notes": ["Spin–orbit coupling doesn't change the gap in r²SCAN on this structure, and so is taken not to change HSE06's.", "The remaining notes are on the crystal's structure and ground state.", "Its volume ends 5% smaller than in the measured structure from which it began. The calculation leaves out thermal and zero-point expansion."]}, "run_times": {"this_property": ["HSE06 single point with band energies (62 atoms, 18 k-points, bands at 8 k-points): 50 s on 32 vCPUs (Intel Xeon).", "r²SCAN single point, 2 runs (62 atoms): 15 s (3×3×3 k-mesh) and 34 s (80 k-points) on 16 vCPUs (Intel Xeon).", "r²SCAN single point with band energies, 2 runs (62 atoms, 3×3×3 k-mesh): 31 s (bands at 30 k-points) and 54 s (bands at 96 k-points) on 16 vCPUs (Intel Xeon).", "r²SCAN+SOC single point with band energies (62 atoms, 3×3×3 k-mesh, with a search for the band edges over many further k-points): 43 s on 16 vCPUs (Intel Xeon).", "Together these used 74 vCPU-minutes.", "Of these, the runs added for a study of the band edges with spin–orbit coupling (methods run: r²SCAN, r²SCAN+SOC) used 47 vCPU-minutes.", "A calculation may also rest on runs that weren't added for it."]}}